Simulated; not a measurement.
{"formula": "SrLa2MgN", "space_group": "P4/mmm", "property": "Bader charges", "method": {"name": "r²SCAN+rVV10, with Bader's analysis of the density", "program": "our DFT code", "known_error": "In our tests on over 100 crystals, our DFT code's and VASP's mean charges of an element differed by 0.01 e in the median, and by about 0.3 e at most, in perchlorates, where our DFT code's match a calculation with all the electrons."}, "notes": ["A Bader charge is not an oxidation state: in a salt it's usually smaller, and in an alloy it also counts how the atoms share the space.", "Our own script averages the atoms' charges, and gives any maximum of the density on a bond between two like atoms of a non-metal or metalloid to those atoms.", "Electrons between the atoms, as in an electride, count as an atom's unless the density has a maximum there."], "values": {"mean_charges_e": {"Sr": 1.18, "La": 0.98, "Mg": -1.26, "N": -1.88}, "mean_basin_volumes_Å3": {"Sr": 21.9, "La": 30.4, "Mg": 42.0, "N": 17.5}}, "structure": {"cell": {"a": 5.12, "c": 5.424}, "sites": [["Sr", "1a", 0, 0, 0], ["La", "2e", 0, 0.5, 0.5], ["Mg", "1c", 0.5, 0.5, 0], ["N", "1b", 0, 0, 0.5]], "relaxed_in": "r²SCAN+rVV10", "starting_structure": "a calculated one from the Alexandria database"}, "ground_state": {"method": "r²SCAN+rVV10", "program": "our DFT code", "energy_above_hull_meV_per_atom": 91, "magnetic_order": "none"}, "run_times": {"this_property": ["Our DFT code, r²SCAN+rVV10 single point with Bader charges (5 atoms, 588 k-points): 42 s on 4 vCPUs (Intel Xeon)."]}}